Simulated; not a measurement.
{"formula": "Rb3CuGe4", "space_group": "Pmmn", "property": "orbital make-up of the electronic states", "method": {"name": "r²SCAN, with Löwdin's projections of the states", "program": "our DFT code", "known_error": "In our tests on 61 crystals, our DFT code and VASP agreed within 0.05 eV on a centre and 1 point on a share nine times in ten, but another choice of orbitals often changes a share by 10 to 60% of itself, and typically moves a centre by 0.1 eV, or by 0.3 for an early metal's d and 0.7 for a metal's p."}, "notes": ["Our DFT code projects the states on free atoms' orbitals, made orthogonal by Löwdin's method, and our own script averages over energy, so counts and shares are approximate.", "A shell's centre is the mean energy of the middle 80% of its filled states, over all its element's atoms, and its marks are the means around their 10% and 90% points. Its count includes its share of the bonds, so a formally empty shell has one too.", "Energies are from the valence-band top, and states are counted down to −12 eV, or −17 for Rb 4p, Ge 4s and Ge 4p. A shell may have gaps between its marks, so its centre is a mean and needn't be a level. Weight in a distant band can pull a mark far out, and the centre too.", "The shares of the highest filled and the lowest empty state are means over any states that are degenerate with them. Those within 0.3 eV can differ, since a flatter band nearby can outweigh that state.", "The rest of the states lies in shells that aren't named, such as most elements' outer s, or in no orbital, as between the atoms. Most metals' empty p shells aren't projected on, so their neighbours' counts and shares take in part of that weight.", "These states are calculated without spin–orbit coupling, which would split Rb 4p.", "The remaining notes are on the crystal's structure and ground state.", "In an intermetallic compound, boride, carbide or silicide of a transition metal, the gap in r²SCAN can be too wide as well as too narrow."], "values": {"filled_shells": {"Rb 4p": {"electrons_per_atom": 6.0, "centre_eV": -12.01, "lower_mark_eV": -12.3, "upper_mark_eV": -11.8}, "Cu 3d": {"electrons_per_atom": 9.8, "centre_eV": -2.26, "lower_mark_eV": -2.7, "upper_mark_eV": -1.2}, "Ge 4s": {"electrons_per_atom": 1.6, "centre_eV": -7.04, "lower_mark_eV": -11.1, "upper_mark_eV": -2.6}, "Ge 4p": {"electrons_per_atom": 3.0, "centre_eV": -1.78, "lower_mark_eV": -7.2, "upper_mark_eV": -0.3}}, "shares_within_0.3_eV_of_the_valence_band_top_percent": {"Ge 4p": 78, "Cu 3d": 14, "Ge 4s": 4, "the rest": 4}, "shares_within_0.3_eV_of_the_conduction_band_bottom_percent": {"Ge 4p": 64, "Ge 4s": 3, "Cu 3d": 1, "the rest": 32}, "shares_of_the_highest_filled_state_percent": {"Ge 4p": 90, "Cu 3d": 5, "Ge 4s": 1, "the rest": 4}, "shares_of_the_lowest_empty_state_percent": {"Ge 4p": 64, "Ge 4s": 3, "Cu 3d": 2, "the rest": 32}}, "structure": {"origin_choice": 2, "cell": {"a": 6.934, "b": 12.561, "c": 5.884}, "sites": [["Rb", "2a", 0.25, 0.25, 0.0596], ["Rb", "4e", 0.25, 0.0145, 0.6607], ["Cu", "2b", 0.25, 0.75, 0.8078], ["Ge", "4e", 0.25, 0.6441, 0.1608], ["Ge", "4f", 0.5589, 0.25, 0.547]], "relaxed_in": "r²SCAN", "starting_structure": "a calculated one from the Alexandria database"}, "ground_state": {"method": "r²SCAN", "program": "our DFT code", "energy_above_hull_meV_per_atom": 0, "magnetic_order": "none"}, "notes_on_the_results": {"notes": ["The highest energy at which Rb 4p holds most of the states is −11.79 eV, and the next band begins 0.55 eV above that."]}, "run_times": {"this_property": ["Our DFT code, r²SCAN single point with density of states (16 atoms, 60 k-points, 400-point k-mesh for the density of states): 97 s on 16 vCPUs (Intel Xeon)."]}}